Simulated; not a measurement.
{"property": "XPS core-level shifts at a defect", "host": "bixbyite Y₂O₃", "formula": "Y2O3", "space_group": "Ia-3", "defect": "N on a site of O next to a vacancy of O", "symbol": "N_O–v_O(-1)", "charge": -1, "series": ["Core-level shifts of N in bixbyite Y₂O₃", "Core-level shifts of the host's atoms around a guest on a site of O next to a vacancy of O in bixbyite Y₂O₃"], "method": "Every value is calculated by DFT, and not measured, in the plane-wave PAW program VASP 6.6.1. The cell has 160 sites, on a lattice from r²SCAN in our DFT code, with one mean-value k-point, a cutoff of 410 eV and the PAW files N, O and Y_sv. The start is the lowest state of this charge in an earlier search of many sites, shapes and spins, in r²SCAN and HSE06. Its relaxation is in the meta-GGA r²SCAN, as a closed shell. That state's bonds, charges and core levels are used to choose at most three atoms, within 5.5 Å of the defect. On that structure, r²SCAN, the screened hybrid HSE06 and the GGA PBEsol give each one's binding energy as the difference of two total energies (ΔSCF), without and with a whole core hole. Its electron leaves the cell, the valence electrons relax, and the atoms and the other core electrons are held. The hole has no spin, and there is no spin–orbit coupling. Such an energy holds a constant of the PAW file, so only its shift is given, from a reference in the same supercell. Our own code aligns each cell with the perfect one by its far atoms' core levels, and takes out the potential of a charged defect's images, as Kumagai and Oba's point charges (Phys. Rev. B 89, 195205) in the crystal's calculated static permittivity. Bader charges are from critic2, with the smooth valence density summed in the whole density's basins, so they can differ from all-electron ones. The warm-ups start from neutral atoms' density, which in a charged cell draws a harmless warning from VASP's mixer (BRMIX).", "definitions": "A positive shift is to a higher binding energy. It's that between two peaks of one sample, with one Fermi level, in the limit of few defects. A defect that moves the Fermi level also moves all the peaks together, which isn't counted. A charged defect's own potential is counted, with no screening by free carriers or by a nearby defect of the other sign. The initial-state part is from the Kohn–Sham core level in the ground state, and the screening part is the rest, which is negative where the electrons screen the hole better than at the reference. The final state is the one that an SCF with a closed shell reached, and there are no satellites, widths or intensities. Few atoms lie beside a dilute defect, so a shift doesn't show that its peak could be seen. A small v is a vacancy.", "lab_check": "This method missed its lab check, whose mark was a mean miss of 25%. On 36 shifts of a host's atom with one or two known bonds changed, r²SCAN's mean miss was 0.63 eV, or 56% of the measured shifts' mean size (59% in HSE06 and 52% in PBEsol). Of the 34 that were measured at 0.3 eV or more, it gave 33 the right sign and 1 almost no shift, but it gave the smaller shift of Si–H in silicon the wrong sign. All are lines of O, C, Si, Ge or As, so no metal's line was checked, and none was measured at a lone defect in a bulk crystal. They are of the same bond at a surface, at an interface or in a film, where its strain, screening and charge differ. Our shift was too large in 13 of the 14 where our defect was charged (mostly O–H), and too small in 15 of the 22 where it was neutral. On 6 shifts between two forms of a guest, mostly in heavily doped or implanted samples, r²SCAN's mean miss was 2.55 eV (89%), with every sign right. Most of that miss is from two shifts in SiO₂ between forms of opposite charge, which it made about 2.5 times too large.", "known_error": "In our tests in r²SCAN, a cell about twice as large moved 35 shifts at 16 charged defects by a mean 0.02 eV (1.5% of their mean size) and at most 0.08, and 12 shifts at 6 neutral ones by a mean 0.04 eV (6%) and at most 0.15, at a deep defect in silicon. A cutoff of 600 eV with harder PAW files for the light elements moved 20 shifts by a mean 0.01 eV (0.7%). Like atoms' core levels in the perfect cells differ by up to 0.04 eV, and mostly by under 0.01, so a shift of under 0.1 eV means little. Searching 61 defects again, with three times the random moves, found a lower state at 7 of their 183 stable charges (4%).", "notes": ["In r²SCAN 0.43 electrons lie in Bader basins with no nucleus, in the vacancy or in bonds, and no atom's charge counts them."], "lines": [{"line": "N 1s", "atom": "N1", "which": "the defect's own N", "neighbours_in_r²SCAN": "4 Y at 2.22 to 2.31 Å", "Bader_charge_in_r²SCAN_e": -1.9, "against": "the line of N_O(-1) in the same crystal", "shift_eV": {"r²SCAN": 0.03, "HSE06": 0.03, "PBEsol": 0.05}, "agreement_between_methods": "The three methods agree that it's within 0.1 eV of zero. They span 0.02 eV.", "parts_in_r²SCAN_eV": {"initial_state": 0.12, "screening": -0.09}, "alignment_and_images_included_in_r²SCAN_eV": -0.02, "reference_sites_in_r²SCAN": [{"neighbours": "4 Y at 2.21 to 2.29 Å", "Bader_charge_e": -1.88}]}, {"line": "Y 3d", "atom": "Y3", "which": "the Y whose bonds the defect changes most, or one of several such, which is on or near a site of its own, 2.2 Å from the nearest part of the defect", "neighbours_in_r²SCAN": "1 N at 2.23 Å and 4 O at 2.28 to 2.37 Å", "Bader_charge_in_r²SCAN_e": 2.0, "against": "the line of Y on the same kind of site in the perfect crystal", "shift_eV": {"r²SCAN": -1.21, "HSE06": -1.26, "PBEsol": -1.09}, "shift_from_the_mean_line_of_all_its_sites_eV": {"r²SCAN": -1.13, "HSE06": -1.18, "PBEsol": -1.01}, "agreement_between_methods": "The three methods agree on the sign. They span 0.17 eV, or 14% of their mean size.", "parts_in_r²SCAN_eV": {"initial_state": -0.63, "screening": -0.58}, "alignment_and_images_included_in_r²SCAN_eV": -0.25, "reference_sites_in_r²SCAN": [{"is_this_atom's": true, "share": 0.25, "neighbours": "6 O at 2.28 Å", "Bader_charge_e": 2.21, "shift_from_the_mean_eV": 0.08}, {"share": 0.75, "neighbours": "6 O at 2.25 to 2.33 Å", "Bader_charge_e": 2.2, "shift_from_the_mean_eV": -0.03}]}, {"line": "O 1s", "atom": "O15", "which": "of the O at and around the defect, the one with the largest initial-state shift, which is on or near a site of its own, 3.2 Å from the nearest part of the defect", "neighbours_in_r²SCAN": "4 Y at 2.25 to 2.29 Å", "Bader_charge_in_r²SCAN_e": -1.46, "against": "the line of O in the perfect crystal", "shift_eV": {"r²SCAN": -0.36, "HSE06": -0.36, "PBEsol": -0.33}, "agreement_between_methods": "The three methods agree on the sign. They span 0.03 eV, or 9% of their mean size.", "parts_in_r²SCAN_eV": {"initial_state": -0.35, "screening": -0.01}, "alignment_and_images_included_in_r²SCAN_eV": -0.24, "reference_sites_in_r²SCAN": [{"neighbours": "4 Y at 2.25 to 2.33 Å", "Bader_charge_e": -1.47}]}], "structure_in_r²SCAN": {"shape": "One N lies on a 4-fold site of O, with 4 Y at 2.22 to 2.31 Å. A 4-fold site of O is empty, 2.88 Å from the N.", "largest_force_eV_per_Å": 0.03, "nearest_and_most_shifted_atoms": {"columns": "atom, x, y and z (Å from the defect's middle), Bader charge (e), and initial-state shift (eV; N 1s, O 1s and Y 3d) from its own site in the perfect crystal, or for one of the defect's own atoms from its reference", "rows": ["N1 -0.167 -0.233 -1.409 -1.90 +0.12", "Y2 1.435 -1.070 -0.119 +2.03 -0.70", "Y3 -1.231 1.265 -0.149 +2.00 -0.63", "Y4 -1.189 -1.356 -3.042 +2.15 -0.59", "Y5 1.804 1.291 2.594 +1.90 -0.16", "Y6 1.073 1.235 -2.690 +2.15 -0.53", "Y7 -1.249 -1.420 2.268 +1.86 -0.29", "O8 3.034 -0.183 1.316 -1.49 -0.25", "O9 -2.693 -0.114 0.983 -1.48 -0.25", "O10 0.269 -2.660 0.982 -1.48 -0.28", "O11 2.766 0.235 -1.584 -1.46 -0.33", "O12 0.264 2.703 -1.137 -1.47 -0.34", "O13 0.277 -0.102 -4.384 -1.47 -0.32", "O14 0.207 2.354 3.753 -1.49 -0.24", "O15 -2.293 -2.581 -1.479 -1.46 -0.35", "O16 2.615 2.667 0.971 -1.48 -0.22", "O17 -2.300 2.804 1.299 -1.48 -0.34"]}, "references": {"N_O(-1)": "One N lies on a 4-fold site of O, with 4 Y at 2.21 to 2.29 Å."}, "primitive_cell_Å": ["5.3045 5.3045 5.3045", "5.3045 -5.3045 -5.3045", "-5.3045 5.3045 -5.3045"], "supercell_matrix": [[-1, 1, 0], [0, -1, 1], [1, 2, 1]], "nearest_image_Å": 15}, "run_times": ["r²SCAN relaxation in VASP, with core levels and a triplet's single point, 2 runs (159 to 160 atoms): 1,203 to 1,226 s each on 16 vCPUs (AMD EPYC, Intel Xeon).", "r²SCAN relaxation of the perfect cell in VASP, with core levels and Bader charges (160 atoms): 566 s on 16 vCPUs (AMD EPYC).", "r²SCAN single point in VASP, and its Bader charges in critic2, 3 runs (159 to 160 atoms): 364 to 779 s each on 16 vCPUs (AMD EPYC, Intel Xeon).", "r²SCAN single points without a core hole and with each, in VASP, from a semilocal warm-up, 4 runs (159 to 160 atoms): 897 to 3,636 s each on 16 vCPUs (AMD EPYC).", "HSE06 single point without a core hole, in VASP, from a semilocal warm-up, 3 runs (159 to 160 atoms): 2,606 to 4,526 s each on 16 vCPUs (AMD EPYC).", "HSE06 single point with a core hole, in VASP, from a semilocal warm-up, 7 runs (159 to 160 atoms): 2,658 to 4,084 s each on 16 vCPUs (AMD EPYC, Intel Xeon).", "PBEsol single points without a core hole and with each, in VASP, from a semilocal warm-up, 4 runs (159 to 160 atoms): 494 to 1,552 s each on 16 vCPUs (AMD EPYC).", "PBEsol single point without a core hole, in VASP, from a semilocal warm-up (160 atoms): 256 s on 16 vCPUs (AMD EPYC)."]}